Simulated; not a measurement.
{"formula": "Ba4Ru2WO12", "space_group": "R3m", "property": "effective masses", "method": {"name": "r²SCAN without spin–orbit coupling or phonons, as the bare bands' conductivity masses, averaged over each edge's carriers at 300 K", "program": "The DFT code and BoltzTraP2 26.3.1", "known_error": "We have no test on magnets or on bands as narrow as its electrons' and holes', whose masses depend strongly on the functional, and whose real carriers often hop as small polarons."}, "notes": ["A carrier's mass is the harmonic mean over directions.", "The distance to the next band is the least at one k-point, among the states within 0.1 eV of the edge.", "A density-of-states mass is that of one band with both spins which would hold as many carriers.", "Spin–orbit coupling on its heavy atoms can change the masses markedly.", "The moments are held in their order, which a real crystal may have lost at 300 K. Another order, even of nearly the same energy, can halve or double a heavy mass.", "Values are capped at 50 mₑ. A heavier mass is only rough, and the interpolation's noise can make it far too light.", "Coordinates of k are in the reciprocal axes of the conventional cell.", "The remaining notes are on the crystal's structure and ground state.", "The magnetic orders were compared without spin–orbit coupling, which is strong on Ru, and can change which is lowest.", "r²SCAN can choose the wrong magnetic order, or give one to a crystal that really has none."], "caution": "Some of these results are doubtful; see the notes after them.", "values": {"electron_mass_mₑ": 3.1, "electron_masses_by_direction_mₑ": {"in the ab plane": 2.0, "along c": "over 50"}, "electron_density_of_states_mass_mₑ": 6.4, "effective_density_of_conduction_states_at_300_K_per_cm3": 4.1e+20, "conduction_bottom_at": "zone-boundary point k = (0, 0.5, 1)", "distance_to_the_next_conduction_band_of_its_spin_eV": 0.09, "distance_to_the_conduction_bottom_of_the_other_spin_eV": 0.53, "hole_mass_mₑ": 3.4, "hole_masses_by_direction_mₑ": {"in the ab plane": 2.3, "along c": 25}, "hole_density_of_states_mass_mₑ": 4.3, "effective_density_of_valence_states_at_300_K_per_cm3": 2.2e+20, "valence_top_at": "zone-boundary point k = (0.5, 0, 0.5)", "distance_to_the_next_valence_band_of_its_spin_eV": 0.15, "distance_to_the_valence_top_of_the_other_spin_eV": 0.47}, "structure": {"cell": {"a": 5.71, "c": 27.923}, "sites": [["Ba", "3a", 0, 0, 0], ["Ba", "3a", 0, 0, 0.1542], ["Ba", "3a", 0, 0, 0.4196], ["Ba", "3a", 0, 0, 0.581], ["Ru", "3a", 0, 0, 0.29], ["Ru", "3a", 0, 0, 0.7086], ["W", "3a", 0, 0, 0.8687], ["O", "9b", 0.1593, 0.8407, 0.7424], ["O", "9b", 0.1617, 0.8383, 0.3289], ["O", "9b", 0.1664, 0.8336, 0.9153], ["O", "9b", 0.1744, 0.8256, 0.5034]], "relaxed_in": "r²SCAN", "starting_structure": "a calculated one from the Open Quantum Materials Database"}, "ground_state": {"method": "r²SCAN", "program": "dft", "energy_above_hull_meV_per_atom": 0, "magnetic_order": "ferrimagnetic"}, "notes_on_the_results": {"notes": ["The conduction band comes within 0.02 eV of its bottom at the zone-boundary point k = (0.5, 0, 0.5) too.", "Electrons, whose edge lies at the zone-boundary point k = (0, 0.5, 1): 2.05 mₑ in the ab plane and 640 along c, with a harmonic mean of 3.07. Their band comes within 0.02 eV of that edge at the zone-boundary point k = (0.5, 0, 0.5), where the gap counts as direct. Their density-of-states mass, that of one band with both spins which would hold as many carriers as all their valleys do, is 6.41 mₑ. At the edge's own wavevector, the next band of its spin lies 0.34 eV higher. Among the states within 0.1 eV of the edge, that vertical distance falls to about 0.09 eV. The other spin's edge lies about 0.53 eV higher.", "The gap of these bands, 0.77 eV, is well under HSE06's, 1.84, so their edges may be other states than the real ones, or have other shapes.", "The remaining notes are on the crystal's structure and ground state.", "Without a U, the gap in r²SCAN of a compound with moments on an open d shell can be several times too narrow."]}, "run_times": {"this_property": ["r²SCAN single point with band energies, 6 runs (19 atoms, 196 k-points, spin-polarised): from 19 s (bands at 1 k-point) to 1.9 min (bands at 320 k-points) on 16 vCPUs (AMD EPYC), summing to 6.1 min.", "BoltzTraP2, band interpolation and Boltzmann transport (19 atoms, 7 bands, 453 irreducible k-points): 7 s on 4 vCPUs (AMD EPYC).", "Together these used 98 vCPU-minutes."]}}